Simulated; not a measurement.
{"material": "SnS₂ on HfNCl", "family": "stacked monolayers of unlike semiconductors", "design": {"first": "HfNCl", "second": "SnS2"}, "what": "The band offsets of one monolayer on another. The barrier for an electron is the second sheet's conduction edge less the first's, and for a hole the first's valence edge less the second's. Where a sheet's two faces are of different elements, the one named last faces the other sheet. A polar sheet's free structure may be given either way up. No sheet's stability was tested. Structures are Cartesian, in Å.", "method": "Each free sheet is relaxed in r²SCAN+rVV10 within its structure type, after a rough relaxation in PBEsol. Its band edges against the vacuum are HSE06's, with r²SCAN's shift by spin–orbit coupling. A slightly strained common cell, relaxed in r²SCAN+rVV10, adds the dipole that joining makes. It stands for a twisted or incommensurate stack, on which the spacing and binding depend. The sheets' mixing of states and screening of each other are left out, as are excitons, and an alloy is one ordered cell. All is in VASP, without spin polarisation.", "check_against_measurements": {"summary": "No barrier for electrons was scored against a measurement in this family. Five between dichalcogenides of Mo, W or Pt were missed by 0.07 eV on average (Baranowski 2017, Li 2021, Catanzaro 2023, Zhao 2024, Zhang 2025). The one that was found for another sheet, from MoS₂ into BN, is converted from two measurements for holes that disagree (Xing 2020, Huberich 2026), and the calculation is 1.3 eV under their mean. The barrier for holes failed its check, mostly through doubtful measurements that it missed by up to 2.8 eV, as from WSe₂ into SnS₂ (Zribi 2019). It was 0.4 to 0.5 eV too small into BN from three dichalcogenides (Ulstrup 2019, Sushko 2020, Magorrian 2022), and 0.4 too large from MoSe₂ into PbI₂ (Xiao 2020). From WS₂ into GaS it is 0.97 eV, against 0.58 for stoichiometric GaS and 0.92 for a sulphur-poor film (Lu 2021). The least change below is a guess from those misses. No binding energy was checked.", "properties": {"barrier for electrons": {"bar": "unchecked", "least_change_taken_as_resolved": "0.6 eV"}}, "failed": {"barrier for holes": "an error in a change of 1.12 eV, against a bar of 0.35 and 1.07 for predicting no change, mostly through three doubtful measurements among nine"}}, "caution": "Some of these results are doubtful; see the notes after them.", "first": {"name": "HfNCl", "formula": "HfNCl", "structure_type": "like β-ZrNCl", "edges_against_the_facing_vacuum_eV": {"r2SCAN": {"valence": -6.909, "conduction": -4.247}, "HSE06": {"valence": -7.413, "conduction": -4.01}, "HSE06_with_spin_orbit_shift": {"valence": -7.421, "conduction": -4.048}}, "edges_in_this_cell's_zone": ["0.06 Å⁻¹ from Γ", "K"], "gap_eV": 3.373, "least_direct_gap_eV": 3.602, "vacuum_rise_from_far_to_facing_side_eV": -0.0, "before_relaxing": {"symbols": ["Cl", "Hf", "N", "N", "Hf", "Cl"], "cell": [[3.62, 0.0, 0.0], [-1.81, 3.135012, 0.0], [0.0, 0.0, 20.081532]], "positions": [[1.81, 1.045004, 7.0], [0.0, 0.0, 8.740766], [-0.0, 2.090008, 9.190766], [0.0, 0.0, 10.890766], [-0.0, 2.090008, 11.340766], [1.81, 1.045004, 13.081532]]}, "relaxed": {"symbols": ["Cl", "Hf", "N", "N", "Hf", "Cl"], "cell": [[3.563949, 0.0, 0.0], [-1.781974, 3.08647, 0.0], [0.0, 0.0, 20.210818]], "positions": [[1.781974, 1.028823, 7.0], [0.0, -0.0, 8.801975], [0.0, 2.057647, 9.250031], [0.0, -0.0, 10.960787], [0.0, 2.057647, 11.408844], [1.781974, 1.028823, 13.210818]]}}, "second": {"name": "SnS2", "formula": "SnS2", "structure_type": "octahedra, like CdI₂", "edges_against_the_facing_vacuum_eV": {"r2SCAN": {"valence": -7.094, "conduction": -5.125}, "HSE06": {"valence": -7.396, "conduction": -4.936}, "HSE06_with_spin_orbit_shift": {"valence": -7.391, "conduction": -4.934}}, "edges_in_this_cell's_zone": ["0.28 Å⁻¹ from Γ", "M"], "gap_eV": 2.457, "least_direct_gap_eV": 2.74, "vacuum_rise_from_far_to_facing_side_eV": 0.0, "before_relaxing": {"symbols": ["S", "Sn", "S"], "cell": [[3.4892, 0.0, 0.0], [-1.7446, 3.021736, 0.0], [0.0, 0.0, 16.753491]], "positions": [[-0.0, 2.014491, 7.0], [0.0, 0.0, 8.376745], [1.7446, 1.007245, 9.753491]]}, "relaxed": {"symbols": ["S", "Sn", "S"], "cell": [[3.656027, 0.0, 0.0], [-1.828014, 3.166213, 0.0], [0.0, 0.0, 16.933342]], "positions": [[-0.0, 2.110808, 7.0], [-0.0, 0.0, 8.466671], [1.828014, 1.055404, 9.933342]]}}, "alignment": "type I, with both carriers lowest in SnS₂", "barriers_from_first_into_second_eV": {"electron": -0.83, "hole": -0.086}, "stack": {"principal_strains": [[0.013, 0.013], [-0.0125, -0.0125]], "spacing_A": 3.374, "rigid_binding_meV_per_A2": 12.6, "rise_of_second_sheet_by_the_dipole_eV": 0.056, "before_relaxing": {"symbols": ["Cl", "Hf", "N", "N", "Hf", "Cl", "Cl", "Hf", "N", "N", "Hf", "Cl", "Cl", "Hf", "N", "N", "Hf", "Cl", "Cl", "Hf", "N", "N", "Hf", "Cl", "Cl", "Hf", "N", "N", "Hf", "Cl", "Cl", "Hf", "N", "N", "Hf", "Cl", "Cl", "Hf", "N", "N", "Hf", "Cl", "S", "Sn", "S", "S", "Sn", "S", "S", "Sn", "S", "S", "Sn", "S", "S", "Sn", "S", "S", "Sn", "S", "S", "Sn", "S"], "cell": [[9.551907, 0.0, 0.0], [-4.775953, 8.272195, 0.0], [0.0, 0.0, 26.48316]], "positions": [[4.775954, 2.757398, 7.0], [6.140512, 1.181742, 8.801975], [4.093674, 0.787828, 9.250031], [6.140512, 1.181742, 10.960787], [4.093674, 0.787828, 11.408844], [4.775954, 2.757398, 13.210818], [4.093675, 6.302624, 7.0], [5.458233, 4.726969, 8.801975], [3.411395, 4.333054, 9.250031], [5.458233, 4.726969, 10.960787], [3.411395, 4.333054, 11.408844], [4.093675, 6.302624, 13.210818], [1.364559, 3.93914, 7.0], [2.729116, 2.363484, 8.801975], [0.682279, 1.96957, 9.250031], [2.729116, 2.363484, 10.960787], [0.682279, 1.96957, 11.408844], [1.364559, 3.93914, 13.210818], [8.187349, 1.575656, 7.0], [0.0, 0.0, 8.801975], [2.729116, 7.878281, 9.250031], [0.0, 0.0, 10.960787], [2.729116, 7.878281, 11.408844], [8.187349, 1.575656, 13.210818], [0.68228, 7.484366, 7.0], [2.046837, 5.908711, 8.801975], [-0.0, 5.514796, 9.250031], [2.046837, 5.908711, 10.960787], [-0.0, 5.514796, 11.408844], [0.68228, 7.484366, 13.210818], [-2.046837, 5.120882, 7.0], [-0.682279, 3.545226, 8.801975], [6.82279, 3.151312, 9.250031], [-0.682279, 3.545226, 10.960787], [6.82279, 3.151312, 11.408844], [-2.046837, 5.120882, 13.210818], [2.046838, 0.393913, 7.0], [-1.364558, 7.090453, 8.801975], [-3.411396, 6.696538, 9.250031], [-1.364558, 7.090453, 10.960787], [-3.411396, 6.696538, 11.408844], [2.046838, 0.393913, 13.210818], [5.768233, 0.957829, 19.48316], [7.132791, 2.533484, 18.016489], [5.085953, 2.927399, 16.549818], [3.039116, 3.321313, 19.48316], [4.403674, 4.896969, 18.016489], [2.356837, 5.290883, 16.549818], [-2.419116, 8.048282, 19.48316], [3.721395, 1.351742, 18.016489], [1.674558, 1.745657, 16.549818], [0.31, 5.684797, 19.48316], [1.674558, 7.260453, 18.016489], [-0.372279, 7.654368, 16.549818], [-0.372279, 2.139571, 19.48316], [0.992279, 3.715226, 18.016489], [-1.054558, 4.109141, 16.549818], [3.721396, 6.86654, 19.48316], [0.31, 0.17, 18.016489], [7.815069, 0.563915, 16.549818], [6.450512, 4.503055, 19.48316], [-1.736837, 6.078711, 18.016489], [5.768232, 6.472625, 16.549818]]}, "relaxed": {"symbols": ["Cl", "Hf", "N", "N", "Hf", "Cl", "Cl", "Hf", "N", "N", "Hf", "Cl", "Cl", "Hf", "N", "N", "Hf", "Cl", "Cl", "Hf", "N", "N", "Hf", "Cl", "Cl", "Hf", "N", "N", "Hf", "Cl", "Cl", "Hf", "N", "N", "Hf", "Cl", "Cl", "Hf", "N", "N", "Hf", "Cl", "S", "Sn", "S", "S", "Sn", "S", "S", "Sn", "S", "S", "Sn", "S", "S", "Sn", "S", "S", "Sn", "S", "S", "Sn", "S"], "cell": [[9.551907, 0.0, 0.0], [-4.775953, 8.272195, 0.0], [0.0, 0.0, 26.492367]], "positions": [[4.775756, 2.757586, 7.000291], [6.140669, 1.181561, 8.789134], [4.093265, 0.788393, 9.223667], [6.141051, 1.181022, 10.928412], [4.093294, 0.788283, 11.361219], [4.771087, 2.754518, 13.13287], [4.093973, 6.303939, 7.000025], [5.458196, 4.727622, 8.789334], [3.411732, 4.332851, 9.223686], [5.458431, 4.728184, 10.929154], [3.411391, 4.332911, 11.362161], [4.092211, 6.302874, 13.154566], [1.366165, 3.93942, 7.000712], [2.728397, 2.363611, 8.789172], [0.68142, 1.969681, 9.223119], [2.726752, 2.363667, 10.92869], [0.681478, 1.970259, 11.363366], [1.362209, 3.935177, 13.155695], [8.188037, 1.574727, 7.0], [1.1e-05, 3.3e-05, 8.789882], [2.729036, 7.877961, 9.223159], [-2e-05, 2.8e-05, 10.931121], [2.728849, 7.877605, 11.36293], [8.189055, 1.583159, 13.146411], [0.681106, 7.485884, 7.000734], [2.047014, 5.90874, 8.789036], [0.000161, 5.51518, 9.222603], [2.046889, 5.907345, 10.928994], [0.000236, 5.514879, 11.362764], [0.691816, 7.484346, 13.146843], [-2.047755, 5.119532, 7.000579], [-0.682308, 3.545367, 8.788905], [6.8226, 3.151201, 9.223617], [-0.682432, 3.547154, 10.928785], [6.822825, 3.151374, 11.361155], [-2.051927, 5.125593, 13.15277], [2.045457, 0.39379, 7.000056], [-1.364912, 7.090559, 8.789232], [-3.411262, 6.696823, 9.223358], [-1.363555, 7.090331, 10.929344], [-3.41097, 6.696755, 11.364349], [2.04858, 0.38862, 13.152076], [5.770342, 0.956085, 19.492367], [7.134729, 2.533224, 18.00946], [5.089743, 2.928945, 16.534757], [3.037973, 3.321948, 19.491312], [4.403788, 4.898942, 18.007907], [2.357523, 5.293072, 16.518163], [-2.421552, 8.047118, 19.491545], [3.720095, 1.35028, 18.010227], [1.673538, 1.750036, 16.520829], [0.309697, 5.684897, 19.488403], [1.674766, 7.259813, 18.007086], [-0.377725, 7.658056, 16.523905], [-0.372186, 2.137241, 19.490048], [0.992795, 3.715904, 18.004562], [-1.0522, 4.103209, 16.519031], [3.723554, 6.865519, 19.491321], [0.310743, 0.169196, 18.004644], [7.812618, 0.557363, 16.524114], [6.454098, 4.505382, 19.491576], [-1.738231, 6.078224, 18.004195], [5.770491, 6.47285, 16.516416]]}}, "notes_on_the_results": {"warnings": ["One barrier is too near zero for this method to settle the type of alignment."]}, "run_times": ["r²SCAN+rVV10 relaxation of a free sheet in VASP, on 9×9 k-points, 2 runs (3 to 6 atoms): 256 to 499 s each on 16 vCPUs (AMD EPYC).", "r²SCAN and HSE06 bands of a free sheet in VASP, on 18×18 k-points, 2 runs (3 to 6 atoms): 174 to 1,221 s each on 16 vCPUs (AMD EPYC, Intel Xeon).", "r²SCAN bands of a free sheet with spin–orbit coupling in VASP, on 36×36 k-points, 2 runs (3 to 6 atoms): 240 to 380 s each on 16 vCPUs (AMD EPYC, Intel Xeon).", "r²SCAN+rVV10 search for the stack's spacing in VASP, on 3×3 k-points (63 atoms): 931 s on 16 vCPUs (AMD EPYC).", "r²SCAN+rVV10 relaxation of the stack in VASP, on 3×3 k-points (63 atoms): 2,786 s on 16 vCPUs (AMD EPYC).", "r²SCAN+rVV10 energy and dipole of the stack in VASP, on 3×3 k-points (63 atoms): 1,078 s on 16 vCPUs (AMD EPYC).", "r²SCAN+rVV10 energy and dipole of the stack's lower sheet in VASP, on 3×3 k-points (42 atoms): 928 s on 16 vCPUs (AMD EPYC).", "r²SCAN+rVV10 energy and dipole of the stack's upper sheet in VASP, on 3×3 k-points (21 atoms): 388 s on 16 vCPUs (Intel Xeon)."]}